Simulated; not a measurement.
{"series": "A free film of a compound in the phase monoclinic (P2₁/c) with (001) faces, 6 layers of cations thick, in a 2×1 cell, at its crystal's own lattice, bare, doped with 1 × (1 Nb for the host's cation and 1 N for O) in the cell", "what_changes": "the compound", "about": "These values are gathered from the members' own records, and the series may have further members that aren't given here. A pair of members is compared in the methods that have both. The methods disagree on it if two put it in opposite orders, each by more than any stated margin, and it's otherwise too close to tell if one is within that margin. Signs are counted likewise. A percentage is null where the mean size is within the margin. Agreement between methods doesn't show that they're right.", "quantities": [{"quantity": "the segregation energy from the second to the top layer, in eV for each atom of the first-named dopant", "methods_and_checks": ["Single points, in VASP unless another code is named, on r²SCAN+rVV10 structures that the learned potential PET-MAD searched, at 0 K with static nuclei. One-shot HSE06 is HSE06's energy and levels on r²SCAN+rVV10's orbitals, without self-consistency. Each member is in the lowest form that was found to keep its phase and its dopants' depth, and their sites in those needn't be alike. r²SCAN+rVV10's segregation energies, against 4 estimated from annealed surfaces (Y in ZrO2 and Al2O3, Ca in MgO and Mg in Al2O3): 143% off on average (our mark is 50%), and 3 are too large in size; 4 of 4 have the right sign. This missed our marks. Their trends across dopants, and the solution energies, are unchecked. A search with twice the effort, from another seed, found a lower form, by over 0.05 eV a cell, in 3 of 35 of the dopants' depths that keep their phase. The largest gain was 1.05 eV a cell, or 70% of their mean solution energy."], "members": [{"member": "HfO2", "note": "Its record lists doubts.", "r²SCAN+rVV10": -0.655, "r²SCAN": -0.646, "PBEsol": -0.742, "LDA": -0.807, "one-shot HSE06": -0.748}, {"member": "ZrO2", "note": "Its record lists doubts.", "r²SCAN+rVV10": -0.563, "r²SCAN": -0.536, "PBEsol": -0.605, "LDA": -0.663, "one-shot HSE06": -0.522}], "agreement": {"margin": 0.03, "all methods": {"on_each_member's_sign": {"agree": 2, "disagree": 0}, "on_each_pair's_order": {"agree": 1, "disagree": 0}}, "r²SCAN against r²SCAN+rVV10": {"on_each_member's_sign": {"agree": 2, "disagree": 0}, "on_each_pair's_order": {"agree": 1, "disagree": 0}, "mean_difference": 0.018, "mean_absolute_difference_as_percent_of_the_mean_size": 3.0, "mean_absolute_difference_in_changes_between_members_as_percent_of_their_mean_size": 19.6}, "PBEsol against r²SCAN+rVV10": {"on_each_member's_sign": {"agree": 2, "disagree": 0}, "on_each_pair's_order": {"agree": 1, "disagree": 0}, "mean_difference": -0.0645, "mean_absolute_difference_as_percent_of_the_mean_size": 10.6, "mean_absolute_difference_in_changes_between_members_as_percent_of_their_mean_size": 48.9}, "LDA against r²SCAN+rVV10": {"on_each_member's_sign": {"agree": 2, "disagree": 0}, "on_each_pair's_order": {"agree": 1, "disagree": 0}, "mean_difference": -0.126, "mean_absolute_difference_as_percent_of_the_mean_size": 20.7, "mean_absolute_difference_in_changes_between_members_as_percent_of_their_mean_size": 56.5}, "one-shot HSE06 against r²SCAN+rVV10": {"on_each_member's_sign": {"agree": 2, "disagree": 0}, "on_each_pair's_order": {"agree": 1, "disagree": 0}, "mean_difference": -0.026, "mean_absolute_difference_as_percent_of_the_mean_size": 11.0, "mean_absolute_difference_in_changes_between_members_as_percent_of_their_mean_size": 145.7}}}, {"quantity": "the solution energy in the top layer, against the dopants' and the host's own compounds, in eV for each atom of the first-named dopant", "methods_and_checks": ["Single points, in VASP unless another code is named, on r²SCAN+rVV10 structures that the learned potential PET-MAD searched, at 0 K with static nuclei. One-shot HSE06 is HSE06's energy and levels on r²SCAN+rVV10's orbitals, without self-consistency. Each member is in the lowest form that was found to keep its phase and its dopants' depth, and their sites in those needn't be alike. r²SCAN+rVV10's segregation energies, against 4 estimated from annealed surfaces (Y in ZrO2 and Al2O3, Ca in MgO and Mg in Al2O3): 143% off on average (our mark is 50%), and 3 are too large in size; 4 of 4 have the right sign. This missed our marks. Their trends across dopants, and the solution energies, are unchecked. A search with twice the effort, from another seed, found a lower form, by over 0.05 eV a cell, in 3 of 35 of the dopants' depths that keep their phase. The largest gain was 1.05 eV a cell, or 70% of their mean solution energy."], "members": [{"member": "HfO2", "note": "Its record lists doubts.", "r²SCAN+rVV10": -0.188, "r²SCAN": -0.201, "PBEsol": -0.256, "LDA": -0.272, "one-shot HSE06": -0.276}, {"member": "ZrO2", "note": "Its record lists doubts.", "r²SCAN+rVV10": -0.18, "r²SCAN": -0.208, "PBEsol": -0.126, "LDA": -0.081, "one-shot HSE06": -0.199}], "agreement": {"margin": 0.03, "all methods": {"on_each_member's_sign": {"agree": 2, "disagree": 0}, "on_each_pair's_order": {"agree": 0, "disagree": 0, "too_close_to_tell": 1}}, "r²SCAN against r²SCAN+rVV10": {"on_each_member's_sign": {"agree": 2, "disagree": 0}, "on_each_pair's_order": {"agree": 0, "disagree": 0, "too_close_to_tell": 1}, "mean_difference": -0.0205, "mean_absolute_difference_as_percent_of_the_mean_size": 11.1, "mean_absolute_difference_in_changes_between_members_as_percent_of_their_mean_size": null}, "PBEsol against r²SCAN+rVV10": {"on_each_member's_sign": {"agree": 2, "disagree": 0}, "on_each_pair's_order": {"agree": 0, "disagree": 0, "too_close_to_tell": 1}, "mean_difference": -0.007, "mean_absolute_difference_as_percent_of_the_mean_size": 33.2, "mean_absolute_difference_in_changes_between_members_as_percent_of_their_mean_size": null}, "LDA against r²SCAN+rVV10": {"on_each_member's_sign": {"agree": 2, "disagree": 0}, "on_each_pair's_order": {"agree": 0, "disagree": 0, "too_close_to_tell": 1}, "mean_difference": 0.0075, "mean_absolute_difference_as_percent_of_the_mean_size": 49.7, "mean_absolute_difference_in_changes_between_members_as_percent_of_their_mean_size": null}, "one-shot HSE06 against r²SCAN+rVV10": {"on_each_member's_sign": {"agree": 2, "disagree": 0}, "on_each_pair's_order": {"agree": 0, "disagree": 0, "too_close_to_tell": 1}, "mean_difference": -0.0535, "mean_absolute_difference_as_percent_of_the_mean_size": 29.1, "mean_absolute_difference_in_changes_between_members_as_percent_of_their_mean_size": null}}}]}